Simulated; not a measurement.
{"series": "The step along [1-11] between (110) terraces, on the (5 4 -1) faces of bcc crystals", "what_changes": "the crystal", "about": "These values are gathered from the members' own records, and the series may have further members that aren't given here. A pair of members is compared in the methods that have both. The methods disagree on it if two put it in opposite orders, each by more than any stated margin, and it's otherwise too close to tell if one is within that margin. Signs are counted likewise. A percentage is null where the mean size is within the margin. Agreement between methods doesn't show that they're right.", "quantities": [{"quantity": "the step's energy, in meV/Å", "methods_and_checks": ["Single points in VASP on PBEsol's structures, each stretched to the method's own bulk lattice, at 0 K and with no reconstruction. The slabs are about 18 Å thick, with 0.3 eV of smearing. The method missed our check against 13 measured step energies: r²SCAN+rVV10 was within 20% on Cu, Ag, Pt and Pb, but far off on TiN(111) and Nb(110). Its dipoles were 28% and 76% under two measured ones."], "members": [{"member": "Mo", "r²SCAN+rVV10": 178.1, "PBEsol": 168.5, "RPBE": 141.7, "LDA": 170.3}, {"member": "Ta", "note": "In r²SCAN+rVV10, spin lowers the thinner slab by 21 meV for each period of step, so that method's values, which are without spin, aren't of its lowest state. The other methods weren't tried with spin.", "r²SCAN+rVV10": 189.3, "PBEsol": 180.8, "RPBE": 156.5, "LDA": 183.6}, {"member": "W", "r²SCAN+rVV10": 212.0, "PBEsol": 200.9, "RPBE": 172.4, "LDA": 202.7}], "agreement": {"margin": 3.0, "all methods": {"on_each_member's_sign": {"agree": 3, "disagree": 0}, "on_each_pair's_order": {"agree": 3, "disagree": 0}}, "PBEsol against r²SCAN+rVV10": {"on_each_member's_sign": {"agree": 3, "disagree": 0}, "on_each_pair's_order": {"agree": 3, "disagree": 0}, "mean_difference": -9.73, "mean_absolute_difference_as_percent_of_the_mean_size": 5.0, "mean_absolute_difference_in_changes_between_members_as_percent_of_their_mean_size": 7.7}, "RPBE against r²SCAN+rVV10": {"on_each_member's_sign": {"agree": 3, "disagree": 0}, "on_each_pair's_order": {"agree": 3, "disagree": 0}, "mean_difference": -36.3, "mean_absolute_difference_as_percent_of_the_mean_size": 18.8, "mean_absolute_difference_in_changes_between_members_as_percent_of_their_mean_size": 20.1}, "LDA against r²SCAN+rVV10": {"on_each_member's_sign": {"agree": 3, "disagree": 0}, "on_each_pair's_order": {"agree": 3, "disagree": 0}, "mean_difference": -7.6, "mean_absolute_difference_as_percent_of_the_mean_size": 3.9, "mean_absolute_difference_in_changes_between_members_as_percent_of_their_mean_size": 10.6}}}, {"quantity": "the step's dipole, in debye for each period", "methods_and_checks": ["Single points in VASP on PBEsol's structures, each stretched to the method's own bulk lattice, at 0 K and with no reconstruction. The slabs are about 18 Å thick, with 0.3 eV of smearing. The method missed our check against 13 measured step energies: r²SCAN+rVV10 was within 20% on Cu, Ag, Pt and Pb, but far off on TiN(111) and Nb(110). Its dipoles were 28% and 76% under two measured ones."], "members": [{"member": "Mo", "r²SCAN+rVV10": 0.169, "PBEsol": 0.156, "RPBE": 0.15, "LDA": 0.151}, {"member": "Ta", "note": "In r²SCAN+rVV10, spin lowers the thinner slab by 21 meV for each period of step, so that method's values, which are without spin, aren't of its lowest state. The other methods weren't tried with spin.", "r²SCAN+rVV10": 0.407, "PBEsol": 0.348, "RPBE": 0.362, "LDA": 0.32}, {"member": "W", "r²SCAN+rVV10": 0.191, "PBEsol": 0.167, "RPBE": 0.167, "LDA": 0.156}], "agreement": {"margin": 0.02, "all methods": {"on_each_member's_sign": {"agree": 3, "disagree": 0}, "on_each_pair's_order": {"agree": 2, "disagree": 0, "too_close_to_tell": 1}}, "PBEsol against r²SCAN+rVV10": {"on_each_member's_sign": {"agree": 3, "disagree": 0}, "on_each_pair's_order": {"agree": 2, "disagree": 0, "too_close_to_tell": 1}, "mean_difference": -0.032, "mean_absolute_difference_as_percent_of_the_mean_size": 12.5, "mean_absolute_difference_in_changes_between_members_as_percent_of_their_mean_size": 19.3}, "RPBE against r²SCAN+rVV10": {"on_each_member's_sign": {"agree": 3, "disagree": 0}, "on_each_pair's_order": {"agree": 2, "disagree": 0, "too_close_to_tell": 1}, "mean_difference": -0.0293, "mean_absolute_difference_as_percent_of_the_mean_size": 11.5, "mean_absolute_difference_in_changes_between_members_as_percent_of_their_mean_size": 10.9}, "LDA against r²SCAN+rVV10": {"on_each_member's_sign": {"agree": 3, "disagree": 0}, "on_each_pair's_order": {"agree": 2, "disagree": 0, "too_close_to_tell": 1}, "mean_difference": -0.0467, "mean_absolute_difference_as_percent_of_the_mean_size": 18.3, "mean_absolute_difference_in_changes_between_members_as_percent_of_their_mean_size": 29.0}}}]}